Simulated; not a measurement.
{"formula": "BaCuScTe3", "space_group": "Cmcm", "property": "relaxed structure and formation energy", "method": {"name": "r²SCAN+rVV10", "program": "dft"}, "notes": ["A learned potential took the relaxation's first steps, and DFT finished it. No distortion of lower symmetry was looked for, except any that an order of spins or orbitals brings, so the crystal may be unstable against one.", "The values with spin–orbit coupling rest on a further run, with no atom moved. All the others leave it out.", "The hull is built from a list of measured and predicted phases of these elements, in the same method. Most of those were relaxed by a learned potential and then loosely by DFT, which in a few left the potential's cell as it was.", "In our tests the cohesive energies of 22 transition metals missed by 0.4 eV per atom on average, and a compound carries its elements' errors in proportion.", "A label such as Te1 counts that element's sites, in the structure's order.", "The formation energy is relative to bcc Ba, fcc Cu, hcp Sc (ferromagnetic in r²SCAN+rVV10, unlike the real metal; the moments lower that metal by about 40 meV per Sc atom) and trigonal Te.", "Our list of phases has no other structure of this formula, so none was compared.", "r²SCAN+rVV10 puts Cu's and Ag's filled d levels too high, so such a compound's gap is typically 0.6 to 1.1 eV too narrow, and can close.", "With spin–orbit coupling a gap in r²SCAN+rVV10 is usually too narrow, so it needn't be nearer the real one than the gap without."], "caution": "Some of these results are doubtful; see the notes after them.", "structure": {"cell": {"a": 4.317, "b": 14.662, "c": 10.981}, "sites": [["Ba", "4c", 0, 0.2485, 0.25], ["Cu", "4c", 0, 0.5344, 0.25], ["Sc", "4a", 0, 0, 0], ["Te", "4c", 0, 0.9328, 0.25], ["Te", "8f", 0, 0.3672, 0.5523]], "relaxed_in": "r²SCAN+rVV10", "before_relaxation": {"source": "a calculated one, made by putting other elements into a structure from the Materials Project or the Crystallography Open Database and relaxing it with the learned potential PET-OMat", "space_group": "Cmcm", "cell": {"a": 4.362, "b": 14.809, "c": 11.075}, "sites": [["Ba", "4c", 0, 0.2463, 0.25], ["Cu", "4c", 0, 0.5341, 0.25], ["Sc", "4a", 0, 0, 0], ["Te", "4c", 0, 0.9326, 0.25], ["Te", "8f", 0, 0.3682, 0.5516]]}}, "values": {"formation_energy_eV_per_atom": -1.368, "energy_above_hull_meV_per_atom": 0, "cohesive_energy_eV_per_atom": 4.38, "band_gap_eV": 0.42, "gap_is_direct": false, "least_direct_gap_eV": 0.75, "density_g_per_cm3": 6.01, "volume_Å3_per_atom": 28.96, "magnetic_order": "none", "formation_energy_with_spin_orbit_eV_per_atom": -1.36, "band_gap_with_spin_orbit_eV": 0.22, "least_direct_gap_with_spin_orbit_eV": 0.55, "dimensions_of_bonding": 3, "is_polar": false, "nearest_neighbours_Å": {"Cu–Te": 2.61, "Sc–Te": 2.92, "Ba–Te": 3.46}, "neighbours": {"Ba": "8 Te (2 at 3.46, 4 at 3.50 and 2 at 3.75 Å)", "Cu": "4 Te (2 at 2.61 and 2 at 2.62 Å) [CuTe₄ tetrahedron]", "Sc": "6 Te (2 at 2.92 and 4 at 2.96 Å) [ScTe₆ octahedron, angles 86 to 94°]", "Te1": "2 Cu at 2.62 Å (111° apart), 2 Sc at 2.92 Å and 2 Ba at 3.46 Å", "Te2": "1 Cu at 2.61 Å, 2 Sc at 2.96 Å and 3 Ba (2 at 3.50 and 1 at 3.75 Å)"}, "shortest_distances_of_other_pairs_Å": {"Cu–Sc": 3.53, "Ba–Cu": 3.81}, "lowest_mixture_of_other_formulas": [{"formula": "BaSc2Te4", "space_group": "Pnma", "share_of_atoms": 0.583, "formation_energy_eV_per_atom": -1.666, "structure_is_from": "the Materials Project"}, {"formula": "Cu7Te4", "space_group": "P-3m1", "share_of_atoms": 0.229, "formation_energy_eV_per_atom": -0.071, "structure_is_from": "OQMD"}, {"formula": "BaTe", "space_group": "Fm-3m", "share_of_atoms": 0.167, "formation_energy_eV_per_atom": -2.114, "structure_is_from": "the Materials Project"}, {"formula": "Cu", "share_of_atoms": 0.021}], "energy_above_that_mixture_meV_per_atom": -28}, "notes_on_the_results": {"notes": ["With a gap as narrow as this crystal's, r²SCAN+rVV10 can put the wrong valley lowest, as it does in Ge.", "Through its 8 Te, Ba shares faces with 2 Ba, edges with 4 Ba, 3 Cu and 6 Sc, and corners with 4 Cu and 4 Sc. Through its 4 Te, Cu shares edges with 3 Ba and 4 Sc, and corners with 4 Ba and 2 Cu (Cu–Te–Cu 111°). Through its 6 Te, Sc shares edges with 6 Ba, 4 Cu and 2 Sc, and corners with 4 Ba and 2 Sc (Sc–Te–Sc 141°).", "The relaxed crystal is itself among the listed phases, one from OQMD.", "No moments survive from a start with parallel spins.", "The band gap is indirect, from Γ to the zone-boundary point k = (0, 1, 0). The least direct gap lies at Γ. Here k is in the reciprocal axes of the conventional cell."], "on_the_method": {"known_error": "On compounds with a large volume per atom in our tests, it missed measured formation enthalpies by 0.06 eV per atom and volumes by 1.7% on average. Its competing phases and elements may have used any of our builds. Put on one zero, their energies agreed within 0.13 meV per atom in nine of ten, but about one magnetic run in fifty ended in another state."}}, "run_times": {"relaxation_and_ground_state": ["r²SCAN+rVV10 single point, 3 runs (12 atoms): from 13 s (48 k-points) to 19 s (120 k-points) on 4 vCPUs (AMD EPYC), summing to 50 s.", "r²SCAN+rVV10 single point (12 atoms, 160 k-points): 9 s on 16 vCPUs (AMD EPYC).", "r²SCAN+rVV10 relaxation (12 atoms, 81 k-points, 5 steps): 11 s on 16 vCPUs (AMD EPYC).", "r²SCAN+rVV10 single point with band energies (12 atoms, 80 k-points, bands at 71 k-points): 10 s on 16 vCPUs (AMD EPYC).", "r²SCAN+rVV10 single point with band energies (12 atoms, 80 k-points, bands at 15 k-points): 18 s on 4 vCPUs (AMD EPYC).", "r²SCAN+rVV10+SOC single point with band energies, 2 runs (12 atoms, 48 k-points): 16 s (bands at 11 k-points) and 20 s (with a search for the band edges over many further k-points) on 16 vCPUs (AMD EPYC).", "Together these used 22 vCPU-minutes."]}}